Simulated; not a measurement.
{"formula": "RbHB2P2O9", "space_group": "P2_1/c", "property": "phonon spectrum", "method": {"name": "harmonic phonons by finite displacements in r²SCAN", "program": "The DFT code for the forces and phonopy 4.13 for the interpolation, with our own scripts for the force constants and sums", "known_error": "In our tests of r²SCAN on insulators without moments, the highest optical frequency at Γ, without any longitudinal shift, was typically 1.3% from the measured one (91 crystals) and the entropy at 298 K 1.2% (62), with nine in ten within about 6 and 4%, but one soft polar mode was 30% too low."}, "notes": ["The force constants are from frozen waves at 8 distinct wavevectors, on a superlattice that is at least 13 Å across.", "The LO–TO splitting is from Born charges and ε∞ found by perturbation theory with r²SCAN.", "The optical frequencies at Γ are without the shift of the longitudinal modes.", "The sums over the modes are given whether or not the crystal survives to each temperature, and leave out anharmonicity and thermal expansion.", "An instability between the calculated wavevectors could be missed, as could a weak one to a uniform strain.", "The Debye temperature is that of a Debye spectrum with the same mean frequency, and can lie far from the usual one, which rests on the sound waves.", "The dispersion's lines are in the reciprocal axes of the conventional cell, and run from Γ up to the wave that doubles the primitive cell. A point with * is interpolated, which is least sure for the lowest branches, and can make a real mode imaginary. At ζ = 0 the longitudinal modes have their shift for that direction. Only the lowest and the highest modes are listed, and … stands for the rest.", "Wavevectors q are in the reciprocal axes of the conventional cell.", "The remaining notes are on the crystal's structure and ground state.", "The gap in r²SCAN is typically 20 to 30% too narrow, by our tests."], "structure": {"cell": {"a": 6.767, "b": 12.22, "c": 8.82, "beta": 97.46}, "sites": [["Rb", "4e", 0.2329, 0.1184, 0.1871], ["H", "4e", 0.2764, 0.5235, 0.4129], ["B", "4e", 0.1146, 0.6353, 0.9669], ["B", "4e", 0.4335, 0.6355, 0.8601], ["P", "4e", 0.2081, 0.036, 0.6797], ["P", "4e", 0.3753, 0.7103, 0.5578], ["O", "4e", 0.0971, 0.1358, 0.6046], ["O", "4e", 0.1189, 0.5721, 0.1151], ["O", "4e", 0.1568, 0.7501, 0.5131], ["O", "4e", 0.1837, 0.0358, 0.8514], ["O", "4e", 0.2422, 0.5915, 0.8683], ["O", "4e", 0.4024, 0.5987, 0.4953], ["O", "4e", 0.4282, 0.0432, 0.6567], ["O", "4e", 0.4393, 0.7155, 0.7321], ["O", "4e", 0.4893, 0.2001, 0.5018]], "relaxed_in": "r²SCAN", "starting_structure": "a calculated one from the Materials Project"}, "values": {"has_imaginary_modes": false, "highest_frequency_cm-1": 2218, "optical_frequencies_at_gamma_cm-1": [51, 52, 52, 52, 56, 60, 61, 61, 66, 72, 74, 78, 78, 81, 85, 88, 91, 99, 102, 108, 123, 126, 135, 138, 142, 153, 154, 157, 169, 175, 181, 184, 198, 206, 213, 213, 242, 244, 250, 256, 262, 263, 270, 271, 285, 293, 296, 301, 312, 318, 329, 330, 335, 343, 347, 349, 364, 372, 372, 384, 393, 396, 413, 421, 424, 431, 438, 439, 443, 446, 454, 455, 455, 477, 477, 482, 484, 490, 495, 500, 507, 522, 530, 530, 531, 544, 549, 561, 572, 574, 574, 588, 597, 599, 600, 603, 615, 621, 626, 634, 634, 692, 692, 703, 704, 720, 721, 730, 731, 789, 801, 813, 823, 837, 845, 849, 873, 890, 892, 899, 906, 921, 926, 928, 932, 979, 982, 984, 990, 992, 998, 999, 1020, 1023, 1028, 1028, 1035, 1037, 1038, 1041, 1045, 1046, 1049, 1055, 1058, 1061, 1061, 1062, 1073, 1075, 1098, 1099, 1100, 1110, 1141, 1143, 1147, 1168, 1174, 1183, 1187, 1199, 1211, 1215, 1218, 1224, 1230, 1232, 1235, 1366, 1366, 1371, 1372, 2086, 2098, 2103, 2144], "highest_longitudinal_frequency_at_gamma_cm-1": 2218, "frequencies_at_zone_boundary_cm-1": {"q = (0, 1/2, 0)": [35, 35, 42, 42, 53, 53, 54, 54, 58, 58, 66, 66, 69, 69, 76, 76, 85, 85, 90, 90, 96, 96, 118, 118, 126, 126, 144, 144, 153, 153, 171, 171, 176, 176, 186, 186, 209, 209, 229, 229, 236, 236, 257, 257, 271, 271, 288, 288, 296, 296, 308, 308, 322, 322, 325, 325, 350, 350, 360, 360, 374, 374, 385, 385, 411, 411, 417, 417, 436, 436, 437, 437, 452, 452, 459, 459, 479, 479, 482, 482, 495, 495, 502, 502, 529, 529, 533, 533, 549, 549, 557, 557, 580, 580, 591, 591, 603, 603, 608, 608, 628, 628, 632, 632, 693, 693, 704, 704, 720, 720, 731, 731, 793, 793, 822, 822, 842, 842, 868, 868, 894, 894, 904, 904, 927, 927, 932, 932, 981, 981, 986, 986, 996, 996, 1020, 1020, 1030, 1030, 1032, 1032, 1040, 1040, 1047, 1047, 1049, 1049, 1056, 1056, 1061, 1061, 1074, 1074, 1099, 1099, 1108, 1108, 1113, 1113, 1158, 1158, 1172, 1172, 1191, 1191, 1211, 1211, 1221, 1221, 1232, 1232, 1241, 1241, 1366, 1366, 1373, 1373, 2091, 2091, 2154, 2154], "q = (0, 1/2, 1/2)": [36, 36, 48, 48, 52, 52, 56, 56, 59, 59, 70, 70, 75, 75, 76, 76, 85, 85, 86, 86, 102, 102, 122, 122, 122, 122, 144, 144, 157, 157, 161, 161, 175, 175, 183, 183, 217, 217, 223, 223, 248, 248, 255, 255, 282, 282, 282, 282, 292, 292, 311, 311, 320, 320, 322, 322, 342, 342, 354, 354, 372, 372, 392, 392, 405, 405, 419, 419, 436, 436, 438, 438, 449, 449, 464, 464, 471, 471, 490, 490, 506, 506, 512, 512, 529, 529, 531, 531, 552, 552, 555, 555, 573, 573, 590, 590, 596, 596, 606, 606, 626, 626, 640, 640, 693, 693, 705, 705, 727, 727, 728, 728, 804, 804, 821, 821, 845, 845, 870, 870, 893, 893, 906, 906, 925, 925, 926, 926, 982, 982, 987, 987, 998, 998, 1012, 1012, 1029, 1029, 1029, 1029, 1038, 1038, 1042, 1042, 1050, 1050, 1053, 1053, 1062, 1062, 1072, 1072, 1095, 1095, 1115, 1115, 1127, 1127, 1158, 1158, 1172, 1172, 1191, 1191, 1213, 1213, 1217, 1217, 1230, 1230, 1231, 1231, 1367, 1367, 1372, 1372, 2084, 2084, 2156, 2156], "q = (0, 0, 1/2)": [40, 40, 49, 49, 53, 53, 57, 57, 58, 58, 67, 67, 72, 72, 75, 75, 78, 78, 89, 89, 100, 100, 118, 118, 126, 126, 141, 141, 149, 149, 167, 167, 180, 180, 192, 192, 212, 212, 226, 226, 245, 245, 263, 263, 276, 276, 278, 278, 293, 293, 306, 306, 319, 319, 330, 330, 346, 346, 353, 353, 370, 370, 391, 391, 408, 408, 414, 414, 435, 435, 439, 439, 454, 454, 462, 462, 467, 467, 489, 489, 506, 506, 515, 515, 526, 526, 533, 533, 543, 543, 568, 568, 572, 572, 588, 588, 602, 602, 604, 604, 621, 621, 643, 643, 694, 694, 705, 705, 726, 726, 729, 729, 800, 800, 822, 822, 845, 845, 881, 881, 893, 893, 902, 902, 923, 923, 928, 928, 982, 982, 988, 988, 992, 992, 1013, 1013, 1026, 1026, 1034, 1034, 1035, 1035, 1043, 1043, 1049, 1049, 1053, 1053, 1066, 1066, 1074, 1074, 1089, 1089, 1112, 1112, 1143, 1143, 1154, 1154, 1180, 1180, 1189, 1189, 1198, 1198, 1218, 1218, 1230, 1230, 1235, 1235, 1367, 1367, 1372, 1372, 2083, 2083, 2158, 2158], "q = (1/2, 0, 1/2)": [45, 45, 52, 52, 52, 52, 56, 56, 58, 58, 73, 73, 77, 77, 81, 81, 94, 94, 106, 106, 121, 121, 137, 137, 150, 150, 155, 155, 172, 172, 184, 184, 185, 185, 192, 192, 209, 209, 232, 232, 242, 242, 258, 258, 264, 264, 287, 287, 300, 300, 312, 312, 317, 317, 326, 326, 348, 348, 355, 355, 356, 356, 371, 371, 380, 380, 404, 404, 434, 434, 444, 444, 449, 449, 460, 460, 486, 486, 494, 494, 505, 505, 512, 512, 516, 516, 525, 525, 535, 535, 556, 556, 571, 571, 585, 585, 594, 594, 603, 603, 631, 631, 660, 660, 685, 685, 699, 699, 708, 708, 765, 765, 791, 791, 811, 811, 844, 844, 847, 847, 899, 899, 915, 915, 937, 937, 942, 942, 978, 978, 983, 983, 1000, 1000, 1005, 1005, 1031, 1031, 1038, 1038, 1044, 1044, 1049, 1049, 1052, 1052, 1062, 1062, 1068, 1068, 1074, 1074, 1088, 1088, 1095, 1095, 1122, 1122, 1138, 1138, 1182, 1182, 1200, 1200, 1210, 1210, 1215, 1215, 1226, 1226, 1252, 1252, 1365, 1365, 1373, 1373, 2103, 2103, 2112, 2112], "q = (1/2, 1/2, 1/2)": [45, 45, 52, 52, 54, 54, 56, 56, 57, 57, 72, 72, 76, 76, 84, 84, 96, 96, 107, 107, 113, 113, 134, 134, 142, 142, 156, 156, 176, 176, 184, 184, 192, 192, 200, 200, 212, 212, 222, 222, 244, 244, 255, 255, 267, 267, 283, 283, 303, 303, 308, 308, 318, 318, 329, 329, 345, 345, 352, 352, 363, 363, 367, 367, 389, 389, 395, 395, 438, 438, 448, 448, 453, 453, 453, 453, 484, 484, 489, 489, 508, 508, 511, 511, 520, 520, 521, 521, 538, 538, 552, 552, 573, 573, 591, 591, 591, 591, 600, 600, 637, 637, 654, 654, 686, 686, 702, 702, 707, 707, 764, 764, 791, 791, 811, 811, 844, 844, 847, 847, 899, 899, 914, 914, 936, 936, 943, 943, 981, 981, 982, 982, 1000, 1000, 1004, 1004, 1032, 1032, 1036, 1036, 1046, 1046, 1047, 1047, 1053, 1053, 1063, 1063, 1067, 1067, 1075, 1075, 1087, 1087, 1094, 1094, 1126, 1126, 1133, 1133, 1189, 1189, 1191, 1191, 1211, 1211, 1217, 1217, 1224, 1224, 1254, 1254, 1365, 1365, 1373, 1373, 2104, 2104, 2111, 2111], "q = (1/2, 0, 0)": [46, 49, 49, 50, 52, 54, 54, 56, 66, 66, 68, 68, 70, 73, 81, 83, 84, 87, 105, 110, 114, 115, 136, 138, 148, 149, 160, 163, 166, 172, 176, 181, 184, 186, 191, 192, 204, 219, 222, 236, 239, 246, 247, 255, 272, 280, 281, 292, 296, 302, 305, 310, 315, 320, 329, 337, 339, 342, 354, 360, 361, 364, 371, 372, 384, 388, 404, 414, 425, 436, 439, 446, 448, 456, 459, 469, 476, 478, 484, 490, 492, 492, 505, 511, 516, 525, 532, 533, 534, 543, 546, 548, 561, 580, 589, 589, 593, 608, 616, 620, 624, 635, 643, 655, 679, 689, 700, 700, 705, 707, 758, 764, 795, 796, 798, 818, 821, 846, 849, 850, 895, 899, 913, 913, 933, 938, 949, 953, 973, 977, 985, 990, 992, 1003, 1005, 1006, 1027, 1033, 1034, 1035, 1043, 1045, 1048, 1051, 1051, 1061, 1064, 1064, 1066, 1068, 1077, 1080, 1082, 1084, 1096, 1098, 1122, 1124, 1124, 1135, 1178, 1181, 1188, 1201, 1211, 1211, 1213, 1215, 1226, 1241, 1242, 1266, 1366, 1367, 1370, 1371, 2089, 2106, 2111, 2133], "q = (1/2, 1/2, 0)": [49, 49, 51, 51, 51, 51, 54, 54, 58, 58, 66, 66, 76, 76, 80, 80, 83, 83, 106, 106, 129, 129, 132, 132, 148, 148, 153, 153, 171, 171, 181, 181, 186, 186, 200, 200, 207, 207, 222, 222, 242, 242, 264, 264, 276, 276, 280, 280, 298, 298, 306, 306, 321, 321, 335, 335, 338, 338, 352, 352, 364, 364, 374, 374, 387, 387, 402, 402, 437, 437, 447, 447, 454, 454, 462, 462, 470, 470, 482, 482, 496, 496, 512, 512, 517, 517, 531, 531, 541, 541, 542, 542, 576, 576, 584, 584, 609, 609, 614, 614, 624, 624, 653, 653, 682, 682, 701, 701, 705, 705, 764, 764, 795, 795, 803, 803, 838, 838, 850, 850, 897, 897, 912, 912, 935, 935, 952, 952, 976, 976, 988, 988, 994, 994, 1007, 1007, 1029, 1029, 1036, 1036, 1044, 1044, 1048, 1048, 1055, 1055, 1066, 1066, 1067, 1067, 1079, 1079, 1081, 1081, 1097, 1097, 1120, 1120, 1131, 1131, 1182, 1182, 1193, 1193, 1207, 1207, 1218, 1218, 1225, 1225, 1262, 1262, 1366, 1366, 1371, 1371, 2096, 2096, 2124, 2124]}, "dispersion_cm-1": {"(ζ, 0, 0)": {"ζ = 0": [0, 0, 0, 51, 51, 52, 52, 56, 60, 61, 66, 66, 72, 74, 78, 78, 85, 88, "…", 1373, 2086, 2098, 2103, 2173], "ζ = 1/4*": [32, 37, 47, 51, 52, 53, 58, 58, 58, 61, 67, 69, 71, 75, 77, 81, "…", 1372, 2092, 2094, 2108, 2155], "ζ = 1/2": [46, 49, 49, 50, 52, 53, 54, 56, 66, 66, 68, 68, 70, 73, 81, 83, "…", 1371, 2089, 2106, 2111, 2133]}, "(0, ζ, 0)": {"ζ = 0": [0, 0, 0, 51, 51, 52, 52, 58, 60, 61, 61, 66, 72, 74, 78, 81, 81, "…", 1374, 2086, 2098, 2144, 2162], "ζ = 1/4*": [19, 25, 31, 47, 50, 52, 55, 55, 59, 60, 62, 66, 72, 73, 76, "…", 1374, 2088, 2095, 2147, 2159], "ζ = 1/2": [35, 35, 42, 42, 53, 53, 54, 54, 58, 58, 66, 66, 69, 69, 76, 76, 85, 85, 90, 90, 96, 96, 118, 118, 126, 126, 144, 144, 153, 153, "…", 1241, 1241, 1366, 1366, 1373, 1373, 2091, 2091, 2154, 2154]}, "(0, 0, ζ)": {"ζ = 0": [0, 0, 0, 51, 51, 52, 52, 56, 60, 61, 66, 69, 72, 74, 78, 78, 81, 85, "…", 1375, 2086, 2098, 2103, 2199], "ζ = 1/4*": [27, 28, 36, 50, 53, 53, 53, 55, 59, 61, 65, 69, 72, 75, 75, 76, "…", 1374, 2085, 2087, 2126, 2187], "ζ = 1/2": [40, 40, 49, 49, 53, 53, 57, 57, 58, 58, 67, 67, 72, 72, 75, 75, 78, 78, 89, 89, 100, 100, 118, 118, 126, 126, 141, 141, 149, 149, "…", 1235, 1235, 1367, 1367, 1372, 1372, 2083, 2083, 2158, 2158]}}, "density_of_states": {"bin_width_cm-1": 200, "percent_of_modes": [20, 16, 18, 9, 11, 17, 7, 0, 0, 0, 2, 0]}, "mean_frequency_cm-1": 637, "mean_frequency_by_element_cm-1": {"Rb": 62, "H": 1420, "B": 835, "P": 657, "O": 566}, "debye_temperature_of_the_mean_frequency_K": 1223, "widest_gap_cm-1": 706, "branch_groups": [{"branches": 104, "range_cm-1": [0, 662], "kinetic_energy_percent": {"O": 69, "P": 13, "Rb": 12}}, {"branches": 8, "range_cm-1": [679, 767], "kinetic_energy_percent": {"O": 76, "B": 15}}, {"branches": 16, "range_cm-1": [786, 954], "kinetic_energy_percent": {"B": 54, "O": 42}}, {"branches": 44, "range_cm-1": [973, 1266], "kinetic_energy_percent": {"O": 52, "P": 20, "B": 19}}, {"branches": 4, "range_cm-1": [1365, 1377], "kinetic_energy_percent": {"H": 93}}, {"branches": 4, "range_cm-1": [2083, 2218], "kinetic_energy_percent": {"H": 89}}], "zero_point_energy_meV_per_atom": 118.5, "vibrational_free_energy_meV_per_atom": {"50 K": 118, "100 K": 117, "200 K": 109, "298 K": 97, "600 K": 34, "1000 K": -98}, "vibrational_entropy_J_per_K_mol_atoms": {"50 K": 1.7, "100 K": 4.4, "200 K": 9.5, "298 K": 14.2, "600 K": 25.9, "1000 K": 36.9}, "isochoric_heat_capacity_J_per_K_mol_atoms": {"50 K": 2.7, "100 K": 5.3, "200 K": 9.9, "298 K": 13.5, "600 K": 19.8, "1000 K": 22.7}, "isochoric_specific_heat_at_298_K_J_per_g_K": 0.644, "mean_on_site_force_constant_N_per_m": {"Rb": 23, "H": 135, "B": 499, "P": 1072, "O": 424}, "rms_displacement_along_one_axis_at_298_K_Å": {"Rb": 0.161, "H": 0.155, "B": 0.088, "P": 0.084, "O": 0.107}, "rms_displacement_along_one_axis_at_0_K_Å": {"Rb": 0.058, "H": 0.124, "B": 0.053, "P": 0.042, "O": 0.058}, "rms_displacement_by_axis_at_298_K_Å": {"Rb": {"a": 0.16, "b": 0.152, "c": 0.168}, "H": {"a": 0.164, "b": 0.165, "c": 0.134}, "B": {"a": 0.076, "b": 0.09, "c": 0.095}, "P": {"a": 0.082, "b": 0.082, "c": 0.088}, "O": {"a": 0.103, "b": 0.104, "c": 0.114}}}, "ground_state": {"method": "r²SCAN", "program": "dft", "energy_above_hull_meV_per_atom": 0, "magnetic_order": "none"}, "notes_on_the_results": {"notes": ["The zone's boundary is listed only where a wave doubles the cell. The softest mode there has 42% of its kinetic energy on Rb, 38% on O and 15% on P, and moves the atoms mostly along c."]}, "run_times": {"this_property": ["r²SCAN single point, 409 runs: from 12 s (60 atoms, 24 k-points) to 1.9 min (120 atoms, 12 k-points) on 16 vCPUs, summing to 5.6 h.", "r²SCAN DFPT permittivity and Born charges with their ground state (60 atoms, 20 k-points, further k-points of its own for the field's response): 30 s on 16 vCPUs (AMD EPYC).", "phonopy, phonon spectrum and thermal properties from given force constants (60 atoms): 20 s on 4 vCPUs (AMD EPYC).", "phonopy, phonon density of states from given force constants (60 atoms): 6 s on 4 vCPUs (AMD EPYC).", "phonopy, phonon dispersion from given force constants (60 atoms): 3 s on 4 vCPUs (AMD EPYC).", "Together these used 90 vCPU-hours."]}}